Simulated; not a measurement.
{"formula": "CsTlGeOSe2", "space_group": "C2/m", "property": "refractive index and optical absorption", "method": {"name": "r²SCAN+rVV10 by independent particles, moved to HSE06's gap, without excitons, local fields, phonons or spin–orbit coupling", "program": "dft", "known_error": "In our tests on 54 crystals with direct gaps over 1.2 eV, it missed the refractive index measured below the gap by 3% on average, while Abbe numbers were about a quarter too high, and absorption near the edge was often only half the measured."}, "notes": ["If p, d or f levels of Tl form a band edge, spin–orbit coupling mixes them, which can brighten a weak or forbidden transition, though not one that parity forbids, and can shrink the spread between polarisations.", "The onsets share the error of HSE06's gap. In our tests on 150 semiconductors to which it gave 1 to 4 eV, HSE06 missed the measured gap by 0.3 eV on average, and was up to about 1 eV too narrow in ionic ones.", "Coordinates of k are in the reciprocal axes of the conventional cell.", "The remaining notes are on the crystal's structure and ground state.", "The gap in r²SCAN+rVV10 is typically 20 to 30% too narrow, by our tests.", "With spin–orbit coupling a gap in r²SCAN+rVV10 is usually too narrow, so it needn't be nearer the real one than the gap without."], "caution": "Some of these results are doubtful; see the notes after them.", "values": {"refractive_index_at_long_wavelengths": 2.25, "electronic_permittivity": 5.05, "refractive_index_at_589_nm": 2.39, "refractive_index_at_589_nm_by_polarisation": {"along b": 2.29, "nearly perpendicular to the ab plane": 2.34, "at 3° from a": 2.54}, "birefringence_at_long_wavelengths": 0.22, "birefringence_at_589_nm": 0.251, "abbe_number": 11, "onset_of_direct_absorption_at_1_per_μm_eV": 3.07, "onset_above_band_gap_eV": 0.19, "onset_of_direct_absorption_at_10_per_μm_eV": 3.58, "direct_absorption_at_589_nm_per_μm": 0, "efficiency_of_an_ideal_solar_cell_0.5_μm_thick_by_direct_absorption_percent": 4.0}, "structure": {"cell": {"a": 13.534, "b": 6.807, "c": 10.24, "beta": 131.32}, "sites": [["Cs", "4i", 0.104, 0, 0.8849], ["Tl", "4i", 0.2737, 0, 0.3779], ["Ge", "4i", 0.43, 0, 0.8292], ["O", "4g", 0, 0.3139, 0], ["Se", "4i", 0.2048, 0, 0.6217], ["Se", "4i", 0.462, 0, 0.2744]], "relaxed_in": "r²SCAN+rVV10", "starting_structure": "a calculated one from the Open Quantum Materials Database"}, "ground_state": {"method": "r²SCAN+rVV10", "program": "dft", "energy_above_hull_meV_per_atom": 27, "magnetic_order": "none"}, "notes_on_the_results": {"notes": ["Every transition is moved up by 0.50 eV, which makes the least direct gap 2.92 eV, as in HSE06. The band gap in HSE06 is 2.88 eV, and without phonons nothing is absorbed between the two.", "The transition across r²SCAN+rVV10's least direct gap, at a point near k = (0, 0.55, 0), is weak: its Kane energy 2|p|²/m is 0.19 eV, as a mean over polarisations. The first transition at that point whose mean Kane energy is 1 eV or more lies 0.71 eV higher.", "Some polarisation reaches 1 per μm at 3.02 eV, and at 3.64 eV all of them do, a spread of 0.63 eV. The first polarisation lies at 18° from c and the last at 55° from c, 73° apart.", "Up to 10 eV, the mean ε₂, smoothed by 0.1 eV, has a peak of 8.4 at 4.9 eV.", "Sunlight (AM1.5G) offers 2.6 mA/cm² above the band gap of 2.88 eV, of which a film 500 nm thick on a mirror, with no reflection at its front, absorbs 1.7. With only the radiative loss of a perfect absorber with that gap, a film's efficiency would be 4.0%.", "Spin–orbit coupling, which is left out, narrows the least direct gap by 0.12 eV, and may move the onsets by as much.", "The remaining notes are on the crystal's structure and ground state.", "The crystal's relaxation began in space group P-1 with 12 atoms in the primitive cell, and ended within 0.03 Å of the higher symmetry of space group C2/m."]}, "run_times": {"this_property": ["HSE06 single point with band energies (12 atoms, 36 k-points, bands at 7 k-points): 40 s on 16 vCPUs (Intel Xeon).", "r²SCAN+rVV10 single point with independent-particle optics (12 atoms, 48 k-points, 137 bands, k·p interpolation between the k-points): 52 s on 16 vCPUs (Intel Xeon).", "r²SCAN+rVV10 single point with independent-particle optics (12 atoms, 48 k-points, 1 k-point for the optics, 23 empty bands): 25 s on 16 vCPUs (Intel Xeon).", "Together these used 31 vCPU-minutes."]}}